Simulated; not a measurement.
{"formula": "MgMoN2", "space_group": "P6_3/mmc", "property": "self-trapping of a carrier as a small polaron", "of": {"carrier": "hole"}, "method": {"name": "r²SCAN supercell at one k-point, searched from several distortions in PBEsol, with the carrier's self-interaction avoided by taking its energy from an orbital of the distorted, neutral cell and its forces from a run with a twentieth of it", "program": "VASP 6.6.1, with our DFT code for the permittivities", "known_error": "In 34 cases in oxides and halides, of which only three were free holes, it agreed with measurement on whether a carrier traps itself."}, "notes": ["The supercell has 96 atoms, and its images lie 10.1 Å apart. In that cell, at one mean-value k-point, away from Γ, VASP relaxed three starting distortions with PBEsol, in which none bound the hole, and then the likeliest of them with r²SCAN. In r²SCAN, at that k-point, the undistorted cell's highest filled orbital is 68% on Mo and 32% on N, counting only what lies within spheres about the atoms.", "A starting distortion around a single atom was calculated for Mo and N, and for no other element."], "values": {"trapping_energy_eV": 0.0}, "structure": {"cell": {"a": 2.909, "c": 10.527}, "sites": [["Mg", "2a", 0, 0, 0], ["Mo", "2c", "1/3", "2/3", 0.25], ["N", "4f", "1/3", "2/3", 0.6275]], "relaxed_in": "r²SCAN", "starting_structure": "a measured one from the Crystallography Open Database"}, "ground_state": {"method": "r²SCAN", "program": "our DFT code", "energy_above_hull_meV_per_atom": 0, "magnetic_order": "none"}, "notes_on_the_results": {"notes": ["No self-trapped hole was found. From the likeliest starting structure it spread too far to count as localised in both functionals, even when the forces that it exerts on the atoms were artificially increased. So the trapping energy is given as 0. A large polaron, wider than the cell, isn't ruled out.", "The remaining notes are on the crystal's structure and ground state.", "At its size, the gap in r²SCAN is typically 20 to 40% too narrow, by our tests, and can be under half the real one."]}, "run_times": {"this_property": ["Our DFT code, r²SCAN single point (8 atoms, 192 k-points): 4 s on 4 vCPUs (AMD EPYC).", "Our DFT code, r²SCAN DFPT Γ-point phonons, permittivity and Born charges with their ground state (8 atoms, 243 k-points, 243-point k-mesh for the density and further k-points of its own for the field's response): 12 s on 16 vCPUs (AMD EPYC)."]}}